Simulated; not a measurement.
{"formula": "MgSn2Bi", "space_group": "P2_1/m", "property": "Mössbauer parameters", "of": {"nucleus": "119Sn"}, "method": {"name": "r²SCAN+rVV10", "program": "dft", "known_error": "In our tests its isomer shifts missed 27 measured ones by 0.12 mm/s on average, and its splittings were typically a quarter off, and too large for tin(II)."}, "notes": ["The parameters are for atoms at rest. Velocities are for the γ ray of 23.87 keV. The splitting has the sign of eQVzz, for the excited level's tabulated quadrupole moment Q of −132 mb (Stone, IAEA, INDC(NDS)-0833, 2021). A site's number counts its element's sites in the structure's order.", "The isomer shift is against CaSnO₃ or SnO₂, from the density at the nucleus by a straight line that is fitted to the measured shifts of 27 sites. How well it ranks similar crystals hasn't been tested.", "Spin–orbit coupling is left out, which can move the gradients at and beside Sn and Bi. In our tests it moved some heavy elements' by next to nothing, and Bi's in Bi₂Se₃ by over half."], "structure": {"cell": {"a": 4.511, "b": 4.269, "c": 11.276, "beta": 90.48}, "sites": [["Mg", "2e", 0.1027, 0.25, 0.3735], ["Sn", "2e", 0.1002, 0.25, 0.8666], ["Sn", "2e", 0.3905, 0.25, 0.1132], ["Bi", "2e", 0.386, 0.25, 0.6245]], "relaxed_in": "r²SCAN+rVV10", "starting_structure": "a calculated one from the Alexandria database"}, "values": {"sites": {"Sn1": {"isomer_shift_mm_per_s": 2.52, "quadrupole_splitting_mm_per_s": -0.27, "Vzz_1e21_V_per_m2": 2.95, "asymmetry": 0.74, "Vzz_axis": "along b"}, "Sn2": {"isomer_shift_mm_per_s": 2.67, "quadrupole_splitting_mm_per_s": 0.71, "Vzz_1e21_V_per_m2": -8.32, "asymmetry": 0.44, "Vzz_axis": "at 77° to its shortest bond (to Sn)"}}, "mean_isomer_shift_mm_per_s": 2.59}, "ground_state": {"method": "r²SCAN+rVV10", "program": "dft", "energy_above_hull_meV_per_atom": 110, "magnetic_order": "none"}, "notes_on_the_results": {"notes": ["At Sn1, a coarser mesh of k-points changes the quadrupole splitting by 0.03 mm/s.", "By Löwdin's projections, Sn1's valence shell holds 1.57 s and 2.53 p electrons, of which the p orbital along the axis of Vzz holds 0.84 electrons, and the two across it 0.84 each on average; Sn2's valence shell holds 1.63 s and 2.47 p electrons, of which the p orbital along the axis of Vzz holds 0.89 electrons, and the two across it 0.79 each on average. These counts move charge from anions to cations, so they compare only between sites with like neighbours, and to about 0.03 electron. In our tests an imbalance of under 0.2 electron followed the gradient poorly. In a few test crystals an s electron was worth about +3.6 mm/s of shift, and a p electron −0.4."]}, "run_times": {"this_property": ["r²SCAN+rVV10 single point with electric field gradients, 2 runs (8 atoms): 15 s (800 k-points) and 32 s (1,820 k-points) on 16 vCPUs (AMD EPYC).", "r²SCAN+rVV10 single point (8 atoms, 384 k-points): 13 s on 16 vCPUs (AMD EPYC).", "Together these used 16 vCPU-minutes."]}}